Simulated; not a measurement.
{"formula": "Ge2S3", "space_group": "Pnma", "property": "spin–orbit splittings at the band edges", "method": {"name": "r²SCAN with spin–orbit coupling", "program": "dft", "known_error": "In our tests on 11 semiconductors with no atom heavier than tellurium, r²SCAN's split-off energies were typically 5% under the measured ones (in Carrier and Wei, arXiv:cond-mat/0403409), while its gaps are usually too narrow, and its spin splittings have had only one test against measurement (Sakano et al., arXiv:1205.3005)."}, "notes": ["The bands, and so the gap, were made self-consistent with spin–orbit coupling, with no atom moved.", "The crystal has an inversion, which with time reversal keeps every level twofold, so no band's spins are split.", "Coordinates of k are in the reciprocal axes of the conventional cell."], "caution": "The crystal's structure or ground state is in some doubt; see the notes after the results.", "structure": {"cell": {"a": 8.741, "b": 3.472, "c": 13.639}, "sites": [["Ge", "4c", 0.0546, 0.25, 0.1631], ["Ge", "4c", 0.1523, 0.25, 0.5518], ["S", "4c", 0.025, 0.25, 0.3962], ["S", "4c", 0.1759, 0.25, -0.0011], ["S", "4c", 0.2664, 0.25, 0.709]], "relaxed_in": "r²SCAN+rVV10", "starting_structure": "a guess, made by putting other elements into another crystal's structure, and relaxing or resizing it with learned potentials"}, "values": {"r²SCAN_gap_without_the_coupling_eV": 0.55, "r²SCAN_gap_with_the_coupling_eV": 0.55, "valence_top_at": "near k = (0.17, 0, 0)", "conduction_bottom_at": "zone-boundary point k = (0, 0.5, 0.5)", "valence_spin_splitting_meV": 0, "valence_spin_splitting_coefficient_α_eV_Å": 0, "conduction_spin_splitting_meV": 0, "conduction_spin_splitting_coefficient_α_eV_Å": 0}, "ground_state": {"method": "r²SCAN+rVV10", "program": "dft", "energy_above_hull_meV_per_atom": 83, "magnetic_order": "none"}, "notes_on_the_results": {"notes": ["Without the coupling, neither edge is a threefold level that lies clear of the other bands, so no split-off energy is given.", "The remaining notes are on the crystal's structure and ground state.", "At its size, the gap in r²SCAN+rVV10 is typically 20 to 40% too narrow, by our tests, and can be under half the real one."]}, "run_times": {"this_property": ["r²SCAN single point, 2 runs (20 atoms): 10 s (20 k-points) and 21 s (96 k-points) on 4 vCPUs.", "r²SCAN single point with band energies, 2 runs (20 atoms, 60 k-points): 8 s (bands at 26 k-points) and 14 s (bands at 85 k-points) on 16 vCPUs (AMD EPYC).", "r²SCAN single point with band energies (20 atoms, 60 k-points, bands at 7 k-points): 15 s on 4 vCPUs (AMD EPYC).", "r²SCAN+SOC single point with band energies (20 atoms, 32 k-points, with a search for the band edges over many further k-points): 21 s on 16 vCPUs (AMD EPYC).", "Together these used 15 vCPU-minutes."]}}